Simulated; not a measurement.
{"formula": "Ta2AlC", "space_group": "P6_3/mmc", "property": "the thermal expansion, the Grüneisen parameter, and the volume and bulk modulus when warm", "method": {"name": "quasi-harmonic phonons, starting from the crystal as relaxed in r²SCAN", "program": "The DFT code; the learned potential PET-OMAD; the learned potential PET-MAD; the learned potential PET-OMat", "settings": {"functional": "PBEsol", "axes": false}, "run_in": "PBEsol", "by_quantity": ["bulk modulus: PBEsol, Reuss's bound at 300 K, on the crystal relaxed again in that", "Grüneisen parameter: PBEsol, quasi-harmonic to first order, at 300 K, on the crystal relaxed again in that", "heat capacity: PBEsol, quasi-harmonic to first order, at constant pressure, with the electrons' part, if any, at 300 K, on the crystal relaxed again in that", "linear thermal expansion: PBEsol, quasi-harmonic to first order, at 300 K, on the crystal relaxed again in that; a mean over directions", "mean linear thermal expansion: PBEsol, quasi-harmonic to first order, on the crystal relaxed again in that; a mean over directions"], "in_general": "Phonons at a few wavevectors are calculated with the crystal pulled and pushed, after relaxing it in the chosen functional. Grüneisen's relation gives the expansion, at the volume of 0 K. Further anharmonicity and magnetic disorder are left out. For 50 simple crystals at 300 K, PBEsol and r²SCAN were typically 5–10% off measurement, and one time in ten a quarter off (Adachi, 2009; Corruccini and Gniewek, 1961; others). The DFT code gives the forces and stresses. Our own scripts take the compliance and the phonons by finite differences, and sum over the modes. Learned potentials, on structures that they relaxed, usually guide the choice of wavevectors and swelling.", "caveats": ["Learned potentials only chose its wavevectors and screened its stability.", "This first-order formula was chosen here over the full quasi-harmonic one because it matched measured expansions better, and this crystal may have been among those compared."]}, "structure": {"cell": {"a": 3.075, "c": 13.932}, "sites": [["Ta", "4f", "1/3", "2/3", 0.5904], ["Al", "2c", "1/3", "2/3", 0.25], ["C", "2a", 0, 0, 0]], "relaxed_in": "r²SCAN", "starting_structure": "a calculated one from the Materials Project"}, "values": {"mean_linear_thermal_expansion_at_300_K_by_PBEsol_in_10⁻⁶/K": 5.9, "mean_linear_thermal_expansion_from_300_to_1000_K_by_PBEsol_in_10⁻⁶/K": 6.8, "mean_Grüneisen_parameter_at_300_K_by_PBEsol": 1.48, "thermal_pressure_coefficient_at_300_K_by_PBEsol_in_MPa/K": 3.54, "Reuss_bulk_modulus_at_300_K_by_PBEsol_in_GPa": "197.5 (and 203.4 at 0 K without vibrations)", "heat_capacity_at_constant_pressure_at_300_K_by_PBEsol_in_J/(K·mol_of_atoms)": 20.6, "volume_at_300_K_with_vibrations_by_PBEsol_in_Å³_per_atom": "14.22 (and 14.11 without them)", "mean_linear_thermal_expansion_at_300_K_in_the_full_quasi-harmonic_approximation_by_PBEsol_in_10⁻⁶/K": 6.1, "share_of_the_positive_part_of_the_expansion_at_300_K_that_modes_with_a_negative_Grüneisen_parameter_cancel_by_PBEsol_in_%": 0}, "notes_on_the_results": {"notes": ["Thermal expansion, quasi-harmonic to first order, in the DFT code with PBEsol, after relaxing the crystal again in that method, to 14.11 Å³ per atom. The phonons are frozen waves at 2 special wavevectors, in supercells of up to 32 atoms, with the crystal pulled and pushed by up to 0.8%. The wavevectors were chosen by the learned potentials PET-OMAD and PET-MAD, which give 7.1 and 4.0 × 10⁻⁶/K for the mean coefficient, on structures that the potentials relaxed and DFT didn't. In our tests such a set typically missed a denser one's mean coefficient by 1%, and one time in ten by 4%.", "At 300 K the mean linear coefficient is 5.9 × 10⁻⁶/K. The mean coefficient is 3.0 at 100 K, 5.0 at 200 K, 6.4 at 400 K, 6.6 at 500 K, 6.9 at 700 K, 7.2 at 1000 K and 7.4 at 1300 K, and averages 6.8 from 300 to 1000 K. The modes and the stiffness are kept as at 0 K, so a real crystal's coefficient usually rises further when hot.", "At 300 K the coefficient is the mean Grüneisen parameter, 1.48, times the heat capacity, 2.39 J/(K cm³), over three times the bulk modulus, 200.0 GPa by Reuss's bound, all at the volume that zero-point motion gives at 0 K. The first two multiply to the thermal pressure coefficient, by which the pressure rises at fixed volume: 3.54 MPa/K. The full quasi-harmonic approximation, which lets the crystal soften as it swells and here, as a simplification, takes each frequency as a straight line in the strain, gives 6.1 × 10⁻⁶/K, which is no surer.", "The lowest third of the modes, at 131 cm⁻¹ on average and with 94% of their kinetic energy on Ta, have a Grüneisen parameter of 1.26, and add 2.0 × 10⁻⁶/K to the mean coefficient. For the middle third (207 cm⁻¹, 54% on Ta) those are 1.68 and 2.5, and for the highest (588 cm⁻¹, 74% on C) 1.50 and 1.3. In our test, a finer set of wavevectors typically moved such a parameter by under 0.1, but by up to 0.4, and a frequency by up to 6%. The electrons add 0.1 × 10⁻⁶/K to the mean coefficient. No mode at these wavevectors has a negative Grüneisen parameter.", "Zero-point motion changes the static crystal's volume by +0.44%, and warming to 300 K by a further +0.33%, which makes 14.22 Å³ per atom. That takes the bulk modulus from the static crystal's 203.4 GPa to 197.5. The heat capacity at 300 K is 20.4 J/(K·mol of atoms) at constant volume, and 20.6 at constant pressure. Of each, 0.2 is the electrons'.", "The calculated modes' frequencies follow, in cm⁻¹ at the volume of 0 K, with each one's Grüneisen parameter under an even pressure in brackets. At q = (1/4, 0, 1/2), which stands for 50.0% of the zone: 2 × 96 (1.17), 2 × 98 (1.05), 2 × 133 (1.25), 2 × 138 (1.23), 2 × 155 (1.55), 2 × 188 (1.12), 2 × 189 (2.22), 2 × 249 (1.93), 2 × 346 (2.27), 2 × 646 (1.09), 2 × 668 (1.00), 2 × 677 (0.97). At q = (1/4, 1/4, 1/2), which stands for 50.0% of the zone: 2 × 128 (0.72), 2 × 149 (1.36), 2 × 153 (1.74), 2 × 167 (1.13), 2 × 177 (1.34), 2 × 195 (1.57), 2 × 224 (2.16), 2 × 264 (2.06), 2 × 345 (2.20), 2 × 649 (1.15), 2 × 677 (1.05), 2 × 692 (1.09). Here q is in the reciprocal axes of the conventional cell.", "In DFT the crystal is stable at the wavevectors that were calculated, near the volume that zero-point motion gives it, and hasn't been tested elsewhere. The electrons are smeared by 0.25 eV, which can hide an instability that comes from states near the Fermi level. The crystal is stable throughout the zone in the learned potentials PET-OMAD, PET-MAD and PET-OMat, on structures that the potentials relaxed and DFT didn't. Left out are defects, melting and other changes of phase, and any anharmonicity beyond the modes' shift with strain."], "on_the_method": {"caveats": ["The wavevectors were chosen by the learned potentials PET-OMAD and PET-MAD, which give 7.1 and 4.0 × 10⁻⁶/K for the mean coefficient, on structures that the potentials relaxed and DFT didn't. In our tests such a set typically missed a denser one's mean coefficient by 1%, and one time in ten by 4%.", "For the middle third (207 cm⁻¹, 54% on Ta) those are 1.68 and 2.5, and for the highest (588 cm⁻¹, 74% on C) 1.50 and 1.3. In our test, a finer set of wavevectors typically moved such a parameter by under 0.1, but by up to 0.4, and a frequency by up to 6%."]}}, "run_times": {"this_calculation": ["PBEsol single point, 12 runs (8 atoms): from 3 s (128 k-points) to 17 s (1,024 k-points) on 4 vCPUs (AMD EPYC), summing to 1.8 min.", "PBEsol single point, 14 runs (32 atoms): from 13 s (60 k-points) to 37 s (72 k-points) on 16 vCPUs, summing to 5.5 min.", "PBEsol relaxation, 2 runs (8 atoms): 6 s (432 k-points, 6 steps) and 7 s (1,024 k-points, 4 steps) on 4 vCPUs (AMD EPYC).", "The learned potential PET-OMAD, relaxation, and quasi-harmonic phonons in supercells (8-atom unit cell): 51 s on 4 vCPUs (Intel Xeon).", "The learned potential PET-MAD, relaxation, and quasi-harmonic phonons in supercells (8-atom unit cell): 57 s on 4 vCPUs (Intel Xeon).", "The learned potential PET-OMat, relaxation, and quasi-harmonic phonons in supercells (8-atom unit cell): 47 s on 4 vCPUs (Intel Xeon).", "Together these used 1.8 vCPU-hours."]}}